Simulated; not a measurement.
{"formula": "Sr2Rh4Sn3Sb", "space_group": "P-4m2", "property": "Mössbauer parameters", "of": {"nucleus": "121Sb"}, "method": {"name": "r²SCAN", "program": "dft", "known_error": "In our tests its isomer shifts missed 16 measured ones by 0.5 mm/s on average, and its quadrupole couplings missed 83 measured ones of various elements, three of them Sb's, by 10% in the median."}, "notes": ["The parameters are for atoms at rest. Velocities are for the γ ray of 37.13 keV. The coupling is eQVzz, for the ground level's tabulated quadrupole moment Q of −543 mb (Stone, IAEA, INDC(NDS)-0833, 2021).", "The isomer shift is against InSb, from the density at the nucleus by a straight line that is fitted to the measured shifts of 16 sites. In our tests that line put InSb itself at +0.47 mm/s, and not at zero. How well it ranks similar crystals hasn't been tested.", "Spin–orbit coupling is left out, which can move the gradients at and beside Sn and Sb. In our tests it moved some heavy elements' by next to nothing, and Bi's in Bi₂Se₃ by over half."], "structure": {"cell": {"a": 4.571, "c": 10.619}, "sites": [["Sr", "2g", 0, 0.5, 0.2461], ["Rh", "1a", 0, 0, 0], ["Rh", "1b", 0.5, 0.5, 0], ["Rh", "2g", 0, 0.5, 0.6256], ["Sn", "1c", 0.5, 0.5, 0.5], ["Sn", "2g", 0, 0.5, 0.8747], ["Sb", "1d", 0, 0, 0.5]], "relaxed_in": "r²SCAN", "starting_structure": "a calculated one from the Alexandria database"}, "values": {"sites": {"Sb": {"isomer_shift_mm_per_s": 1.47, "quadrupole_coupling_mm_per_s": 6.44, "Vzz_1e21_V_per_m2": -14.7, "asymmetry": 0, "Vzz_axis": "along c"}}}, "ground_state": {"method": "r²SCAN", "program": "dft", "energy_above_hull_meV_per_atom": 17, "magnetic_order": "none"}, "notes_on_the_results": {"notes": ["By Löwdin's projections, Sb's valence shell holds 1.48 s and 3.30 p electrons, of which the p orbital along the axis of Vzz holds 1.23 electrons, and the two across it 1.04 each on average. These counts move charge from anions to cations, so they compare only between sites with like neighbours, and to about 0.03 electron. In our tests an imbalance of under 0.2 electron followed the gradient poorly. In a few test crystals an s electron was worth about −19 mm/s of shift, and a p electron +1."]}, "run_times": {"this_property": ["r²SCAN single point with electric field gradients (10 atoms, 1,800 k-points): 31 s on 16 vCPUs (AMD EPYC).", "r²SCAN single point with electric field gradients (10 atoms, 784 k-points): 53 s on 4 vCPUs (AMD EPYC).", "r²SCAN single point (10 atoms, 384 k-points): 45 s on 4 vCPUs (AMD EPYC).", "Together these used 15 vCPU-minutes."]}}